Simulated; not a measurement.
{"formula": "Sr3MgAu3", "space_group": "C2/m", "property": "relaxed structure and formation energy", "method": {"name": "r²SCAN", "program": "dft", "known_error": "On alloys and other crystals with few anions or none in our tests, it missed measured formation enthalpies by 0.05 eV per atom and volumes by 1.5% on average. Its competing phases and elements may have used any of our builds. Put on one zero, their energies agreed within 0.13 meV per atom in nine of ten, but about one magnetic run in fifty ended in another state."}, "notes": ["A learned potential took the relaxation's first steps, and DFT finished it. No distortion of lower symmetry was looked for, except any that an order of spins or orbitals brings, so the crystal may be unstable against one.", "The values with spin–orbit coupling rest on a further run, with no atom moved. All the others leave it out.", "The hull is built from a list of measured and predicted phases of these elements, in the same method. Most of those were relaxed by a learned potential and then loosely by DFT, which in a few left the potential's cell as it was.", "In our tests the cohesive energies of 22 transition metals missed by 0.4 eV per atom on average, and a compound carries its elements' errors in proportion.", "The states at the Fermi level are averaged over about 0.1 eV.", "A label such as Sr1 counts that element's sites, in the structure's order.", "The formation energy is relative to fcc Sr (ferromagnetic in r²SCAN, unlike the real metal; the moments lower that metal by about 8 meV per Sr atom), hcp Mg and fcc Au.", "Our list of phases has no other structure of this formula, so none was compared."], "structure": {"cell": {"a": 12.218, "b": 4.47, "c": 15.608, "beta": 110.64}, "sites": [["Sr", "4i", 0.014, 0, 0.3785], ["Sr", "4i", 0.1027, 0, 0.922], ["Sr", "4i", 0.2376, 0, 0.2287], ["Mg", "4i", 0.2625, 0, 0.5853], ["Au", "4i", 0.3724, 0, 0.4554], ["Au", "4i", 0.3878, 0, 0.9237], ["Au", "4i", 0.4579, 0, 0.7607]], "relaxed_in": "r²SCAN", "before_relaxation": {"source": "a calculated one from the Alexandria database", "space_group": "C2/m", "cell": {"a": 12.21, "b": 4.52, "c": 15.75, "beta": 110.47}, "sites": [["Sr", "4i", 0.0145, 0, 0.3791], ["Sr", "4i", 0.1026, 0, 0.922], ["Sr", "4i", 0.2385, 0, 0.228], ["Mg", "4i", 0.2636, 0, 0.5878], ["Au", "4i", 0.3711, 0, 0.455], ["Au", "4i", 0.386, 0, 0.9236], ["Au", "4i", 0.4589, 0, 0.7602]]}}, "values": {"formation_energy_eV_per_atom": -0.717, "energy_above_hull_meV_per_atom": 23, "cohesive_energy_eV_per_atom": 3.2, "band_gap_eV": 0.0, "states_at_fermi_level_per_eV_per_atom": 0.47, "unenhanced_sommerfeld_coefficient_mJ_per_K2_per_mol_of_atoms": 1.12, "density_g_per_cm3": 7.31, "volume_Å3_per_atom": 28.49, "magnetic_order": "none", "formation_energy_with_spin_orbit_eV_per_atom": -0.723, "band_gap_with_spin_orbit_eV": 0.0, "states_at_fermi_level_with_spin_orbit_per_eV_per_atom": 0.51, "dimensions_of_bonding": 3, "is_polar": false, "nearest_neighbours_Å": {"Mg–Au": 2.72, "Au–Au": 2.93, "Sr–Au": 3.22}, "neighbours": {"Sr1": "6 Au (2 at 3.22, 2 at 3.30 and 2 at 3.33 Å), 4 Mg (2 at 3.42, 1 at 3.57 and 1 at 3.62 Å) and 3 Sr (1 at 3.93 and 2 at 4.04 Å)", "Sr2": "7 Au at 3.26 to 3.47 Å and 6 Sr at 3.99 to 4.21 Å", "Sr3": "6 Au at 3.23 to 3.67 Å, 2 Mg at 3.66 Å and 6 Sr at 3.99 to 4.19 Å", "Mg": "4 Au (2 at 2.72, 1 at 2.80 and 1 at 2.93 Å), 2 Mg at 3.41 Å and 6 Sr at 3.42 to 3.66 Å", "Au1": "3 Mg (2 at 2.72 and 1 at 2.80 Å), 1 Au at 2.93 Å and 5 Sr (2 at 3.30, 2 at 3.33 and 1 at 3.34 Å)", "Au2": "2 Au at 2.93 and 2.96 Å and 7 Sr at 3.23 to 3.47 Å", "Au3": "1 Mg at 2.93 Å, 1 Au at 2.96 Å and 7 Sr at 3.22 to 3.67 Å"}, "lowest_mixture_of_other_formulas": [{"formula": "SrAu", "space_group": "P2_1/m", "share_of_atoms": 0.571, "formation_energy_eV_per_atom": -0.822, "structure_is_from": "the Materials Project"}, {"formula": "SrMgAu", "space_group": "Pnma", "share_of_atoms": 0.429, "formation_energy_eV_per_atom": -0.631, "structure_is_from": "OQMD"}], "energy_above_that_mixture_meV_per_atom": 23}, "notes_on_the_results": {"notes": ["The relaxed crystal is itself among the listed phases, one from Alexandria.", "No lower state came from starting with parallel or opposed spins."]}, "run_times": {"relaxation_and_ground_state": ["The learned potential PET-MAD, first guess at the structure, which DFT may not use (14 atoms): 10 s on 4 vCPUs (Intel Xeon).", "r²SCAN single point (14 atoms, 25 k-points, spin-polarised): 15 s on 4 vCPUs (AMD EPYC).", "r²SCAN single point, 11 runs (14 atoms): from 8 s (108 k-points, light settings) to 24 s (108 k-points, spin-polarised, light settings) on 16 vCPUs (AMD EPYC), summing to 3.4 min.", "r²SCAN relaxation, 2 runs (14 atoms, 4 steps): 16 s (108 k-points) and 24 s (240 k-points) on 16 vCPUs (AMD EPYC).", "r²SCAN single point with band energies (14 atoms, 120 k-points, bands at 178 k-points): 16 s on 16 vCPUs (AMD EPYC).", "r²SCAN single point with density of states (14 atoms, 64 k-points, 512-point k-mesh for the density of states): 16 s on 16 vCPUs (AMD EPYC).", "r²SCAN+SOC single point with density of states (14 atoms, 64 k-points, 512-point k-mesh for the density of states): 69 s on 16 vCPUs (AMD EPYC).", "Together these used 93 vCPU-minutes."]}}